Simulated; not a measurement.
{"subject": "Diffusion of one Sb adatom at a close-packed step of Rh(100)", "series": ["Adatoms at a close-packed step of Rh(100), in which the adatom changes", "Sb adatoms at a close-packed step of metals' fcc (100) faces, in which the substrate's metal changes"], "substrate": "The cell has Rh₈₀ and one adatom, in 10.69 × 12.25 Å at 84°, and is 23.4 Å high. It was cut from the fcc crystal (a = 3.780 Å in PBEsol), with close-packed rows along x, and its lowest 40 atoms are held. The slab is the vicinal (9 1 1) face, whose straight steps have no kinks and lie only four or five rows apart. The clean slab was relaxed in each semilocal method, also from one random shake, which found nothing lower by over 0.02 eV. No other reconstruction was tried, whatever the real face does.", "method": {"PBEsol": "Plane-wave PAW in the DFT code, with a cutoff of 420 eV (the middle of a smooth one), 3 × 3 k-points centred on Γ, Gaussian smearing of 0.15 eV extrapolated to zero, and a dipole correction. Sites and saddles were run without spin, unless a test of each found a lower magnetic state. Each site and saddle is converged to 0.03 eV/Å on DFT's own forces, and each saddle's DFT curvature along its path is negative or nearly zero, unless a doubt says otherwise. Forces had an SCF tolerance of 1e-6 eV an atom, which is looser than the default. Each energy had the default, and the program's search for lower electronic states. In a magnetic slab that search keeps the order of the slab's moments.", "r²SCAN+rVV10": "Converged in the same way at its own lattice constant (+0.2%), with a cutoff of 450 eV. Its points began at PBEsol's, and it had no search of its own for other sites or paths.", "RPBE": "Converged in the same way at its own lattice constant (+1.9%), with a cutoff of 420 eV. Its points began at PBEsol's, and it had no search of its own for other sites or paths.", "search": "The learned potential PET-MAD-S v1.6.0 and then PET-OMAD-S v1.0.0, corrected to this case's 43 PBEsol points, proposed the structures. From 23 unlike places it found 4 sites and traced 6 paths between sites, and 1 exchange with one surface atom, of which DFT followed the lowest if it came within about 0.6 eV of the hops. Every energy here is DFT's, but which sites a saddle joins, and the stability of each point in other directions, rest on that corrected potential.", "left_out": "The energies have no zero-point or thermal part, and no spin–orbit coupling. The cell is neutral, and the surface has no defects but those named."}, "known_errors": ["Against 5 measured barriers along steps, r²SCAN+rVV10's median error is 35% (0.27 eV), and against 10 measured Ehrlich–Schwoebel barriers it is 0.15 eV (120% of their mean size), with 0.68 eV the worst. PBEsol's are 39% and 136%, and RPBE's 30% and 98%. Always guessing the median measured value would err by 18% and 0.05 eV (44%), so both miss our marks. It was noticed afterwards that one measured descent probably counts from a trap at the step's brink. Counted so, r²SCAN+rVV10's median error falls to 0.10 eV (85%), which still misses. Real steps have kinks, at which descent can be easier. On flat faces, mostly of metals, r²SCAN+rVV10's barriers have a median error of 26% against 87 measurements, which misses our mark of 20%.", "Against 26 measured adsorption energies of metal atoms, nearly all on metals, r²SCAN+rVV10's median error is 26% (0.53 eV; always guessing the measured median gives 15%), and it binds too strongly in 21. That misses our mark of 10%.", "A harder search from other starts, begun on another potential, was made for 7 random cases of this sort (1 slower one had not ended, and may do worse). It changed none of 27 barriers by over 0.03 eV, and 1 more had a value in only one of the searches. Rearranged structures are only met by chance, and it met one over 0.1 eV below the usual search's lowest in none of those cases.", "In 4 random cases at steps, one more layer with a finer k-mesh and more vacuum changed barriers by a mean of 0.02 eV (4% of their mean size) and at most 0.05 eV, and adsorption energies by a mean of 0.01 eV (1% or less of their mean size) and at most 0.01 eV. It changed one case's Ehrlich–Schwoebel barriers by more, from +0.09 to -0.06 eV by a hop, and from -0.07 to -0.16 by exchange. Wider terraces weren't tried. "], "meanings": "An adsorption energy is from the clean slab and the free atom, and is negative where the atom binds. The terrace's hop runs along the step, between the first and second rows behind the edge's own. A barrier for descending counts from the lowest site at the brink, or from the terrace's if the brink has none. An Ehrlich–Schwoebel barrier is the descent's saddle less that of the terrace's hop. In an exchange the adatom takes the place of an atom of the edge, and pushes it out to the step's foot. Exchange on the terrace and along the foot isn't covered, though on some (100) faces it is the terrace's easier move.", "doubts": ["Some of these results are doubtful; see the notes after them."], "energies_eV": {"barrier for hopping on the terrace": {"PBEsol": 1.056, "r²SCAN+rVV10": 1.058, "RPBE": 0.939}, "barrier for hopping along the step's foot": {"PBEsol": 0.614, "r²SCAN+rVV10": 0.632, "RPBE": 0.555}, "barrier for descending by a hop": {"PBEsol": 1.413, "r²SCAN+rVV10": 1.432, "RPBE": 1.208}, "Ehrlich–Schwoebel barrier, by a hop": {"PBEsol": 0.422, "r²SCAN+rVV10": 0.459, "RPBE": 0.333}, "barrier for descending by exchange": {"PBEsol": 1.524, "r²SCAN+rVV10": 1.43, "RPBE": 1.305}, "Ehrlich–Schwoebel barrier, by exchange": {"PBEsol": 0.534, "r²SCAN+rVV10": 0.457, "RPBE": 0.43}, "energy at the step's foot, from the terrace": {"PBEsol": -0.227, "r²SCAN+rVV10": -0.213, "RPBE": -0.131}, "adsorption energy at the step's foot": {"PBEsol": -6.012, "r²SCAN+rVV10": -5.801, "RPBE": -4.795}}, "agreement_between_methods": ["The barrier for hopping along the step's foot spans 0.077 eV among these 3 methods, or 13% of their mean size.", "The adsorption energy at the step's foot spans 1.217 eV among these 3 methods, or 22% of their mean size.", "Of descent by a hop and descent by exchange, descent by a hop is lower in PBEsol and RPBE, while the two lie within 0.02 eV in r²SCAN+rVV10.", "They agree on the sign of each energy that more than one of them gives."], "rates_per_second": {"about": "At 25, 100, 250 and 400 °C, for crossing one copy of that saddle from the site that its barrier counts from, by transition-state theory with no tunnelling or recrossing. Every method takes PBEsol's prefactors, which treat the adatom alone, on a held slab, as a quantum harmonic oscillator. The prefactors haven't been checked against measurements, and an error of 0.1 eV in a barrier changes a rate 49-fold at 25 °C and 5.6-fold at 400 °C.", "hopping on the terrace": {"prefactor": "2.7e12, 2.7e12, 2.7e12, 2.7e12 (from vibrations of 3.2, 3.2 and 4.9 THz at the site, and 3.2 and 5.6 THz across the saddle)", "PBEsol": "3.8e-6, 1.5e-2, 1.8e2, 3.4e4", "r²SCAN+rVV10": "3.6e-6, 1.4e-2, 1.7e2, 3.3e4", "RPBE": "3.7e-4, 5.7e-1, 2.4e3, 2.5e5", "fastest_over_slowest": "1.0e2, 40, 14, 7.8"}, "hopping along the step's foot": {"prefactor": "3.2e12, 3.1e12, 3.1e12, 3.1e12 (from vibrations of 2.9, 3.5 and 4.5 THz at the site, and 2.9 and 5.0 THz across the saddle)", "PBEsol": "1.3e2, 1.6e4, 3.8e6, 7.9e7", "r²SCAN+rVV10": "6.5e1, 9.2e3, 2.6e6, 5.8e7", "RPBE": "1.3e3, 1.0e5, 1.4e7, 2.2e8", "fastest_over_slowest": "20, 11, 5.5, 3.8"}, "descending by a hop": {"prefactor": "2.7e12, 2.7e12, 2.7e12, 2.7e12 (from vibrations of 3.1, 3.1 and 4.9 THz at the site, and 3.1 and 5.6 THz across the saddle)", "PBEsol": "3.5e-12, 2.2e-7, 6.5e-2, 7.0e1", "r²SCAN+rVV10": "1.7e-12, 1.2e-7, 4.3e-2, 5.1e1", "RPBE": "1.0e-8, 1.3e-4, 6.2e0, 2.4e3", "fastest_over_slowest": "6.1e3, 1.1e3, 1.4e2, 48"}, "descending by exchange": {"prefactor": "2.7e12, 2.7e12, 2.7e12, 2.7e12 (assumed to be that for hopping on the terrace, so these rates may be tenfold off or more)", "PBEsol": "4.7e-14, 7.1e-9, 5.7e-3, 1.1e1", "r²SCAN+rVV10": "1.8e-12, 1.3e-7, 4.6e-2, 5.4e1", "RPBE": "2.4e-10, 6.5e-6, 7.3e-1, 4.6e2", "fastest_over_slowest": "5.0e3, 9.1e2, 1.3e2, 44"}}, "sites_and_saddles_in_PBEsol": {"terrace site": {"nearest_neighbours_A": "1 Rh at 2.61, 3 Rh at 2.62", "distance_beyond_the_edge's_row_A": -3.95, "height_over_the_edge's_row_A": 1.87, "most_displaced_atom_of_the_slab": "Rh, by 0.06 Å", "adatom's_Bader_charge_e": 0.42, "adatom's_Hirshfeld_moment_muB": 0.0, "change_in_the_work_function_eV": -0.12, "atoms_around_the_adatom_A": "Sb 0.00 0.00 0.00; Rh 1.36 -1.08 -1.95; Rh -1.36 -1.08 -1.95; Rh -1.36 1.61 -1.55; Rh 1.36 1.61 -1.55; Rh 0.00 0.52 -3.57"}, "saddle on the terrace": {"energy_over_the_terrace_site_eV": 1.056, "nearest_neighbours_A": "1 Rh at 2.48, 1 Rh at 2.49", "distance_beyond_the_edge's_row_A": -3.94, "height_over_the_edge's_row_A": 2.13, "most_displaced_atom_of_the_slab": "Rh, by 0.06 Å", "adatom's_Bader_charge_e": 0.43, "adatom's_Hirshfeld_moment_muB": 0.0, "change_in_the_work_function_eV": -0.2, "adatom's_rough_share_of_the_motion_along_the_path": 0.96, "atoms_around_the_adatom_A": "Sb 0.00 0.00 0.00; Rh 0.00 1.67 -1.84; Rh 0.00 -1.07 -2.24; Rh 2.67 1.61 -1.83; Rh 2.67 -1.02 -2.22; Rh -2.67 1.62 -1.83; Rh -2.68 -1.02 -2.22; Rh 1.34 0.55 -3.84; Rh -1.34 0.56 -3.84"}, "site at the brink": {"energy_over_the_terrace_site_eV": 0.065, "nearest_neighbours_A": "2 Rh at 2.62, 2 Rh at 2.64", "distance_beyond_the_edge's_row_A": -1.28, "height_over_the_edge's_row_A": 1.85, "most_displaced_atom_of_the_slab": "Rh, by 0.05 Å", "adatom's_Bader_charge_e": 0.39, "adatom's_Hirshfeld_moment_muB": 0.0, "change_in_the_work_function_eV": -0.09, "atoms_around_the_adatom_A": "Sb 0.00 0.00 0.00; Rh 1.36 -1.08 -1.96; Rh -1.36 -1.08 -1.96; Rh -1.35 1.58 -1.61; Rh 1.36 1.58 -1.61; Rh 0.00 0.53 -3.59"}, "saddle of the descent by a hop": {"energy_over_the_terrace_site_eV": 1.478, "nearest_neighbours_A": "2 Rh at 2.47", "distance_beyond_the_edge's_row_A": 0.72, "height_over_the_edge's_row_A": 1.99, "most_displaced_atom_of_the_slab": "Rh, by 0.06 Å", "adatom's_Bader_charge_e": 0.4, "adatom's_Hirshfeld_moment_muB": 0.0, "change_in_the_work_function_eV": -0.2, "adatom's_rough_share_of_the_motion_along_the_path": 0.99, "atoms_around_the_adatom_A": "Sb 0.00 0.00 0.00; Rh -1.36 -0.37 -2.03; Rh 1.36 -0.37 -2.03; Rh 0.00 1.28 -3.56; Rh 1.35 -3.01 -2.43; Rh -1.35 -3.01 -2.43"}, "saddle of the descent by exchange": {"energy_over_the_terrace_site_eV": 1.589, "nearest_neighbours_A": "1 Rh at 2.49, 1 Rh at 2.51, 1 Rh at 2.58", "distance_beyond_the_edge's_row_A": -0.71, "height_over_the_edge's_row_A": 1.31, "most_displaced_atom_of_the_slab": "Rh, by 1.49 Å, with its neighbours 1 Rh at 2.44, 1 Sb at 2.51, 1 Rh at 2.52, 1 Rh at 2.82 Å", "adatom's_Bader_charge_e": 0.45, "adatom's_Hirshfeld_moment_muB": 0.0, "change_in_the_work_function_eV": -0.14, "adatom's_rough_share_of_the_motion_along_the_path": 0.51, "atoms_around_the_adatom_A": "Sb 0.00 0.00 0.00; Rh -0.71 -1.82 -1.54; Rh -0.77 2.30 -0.67; Rh 2.09 0.98 -1.14; Rh 2.01 -1.69 -1.51; Rh 0.66 -0.11 -3.09; Rh -3.22 0.98 -1.16; Rh -1.98 -0.12 -3.13; Rh 0.69 2.55 -2.70; Rh -3.34 -1.69 -1.54"}, "site at the step's foot": {"energy_over_the_terrace_site_eV": -0.227, "nearest_neighbours_A": "3 Rh at 2.66, 1 Rh at 2.67, 1 Rh at 2.73", "distance_beyond_the_edge's_row_A": 2.73, "height_over_the_edge's_row_A": 0.1, "most_displaced_atom_of_the_slab": "Rh, by 0.05 Å", "adatom's_Bader_charge_e": 0.44, "adatom's_Hirshfeld_moment_muB": 0.0, "change_in_the_work_function_eV": -0.09, "atoms_around_the_adatom_A": "Sb 0.00 0.00 0.00; Rh -1.38 -1.05 -2.02; Rh 1.38 -1.05 -2.01; Rh -1.35 1.60 -1.64; Rh 1.36 1.61 -1.64; Rh 0.00 -2.69 -0.47; Rh 0.00 0.56 -3.68; Rh -2.70 -2.70 -0.50; Rh 2.70 -2.70 -0.50"}, "saddle along the step's foot": {"energy_over_the_terrace_site_eV": 0.387, "nearest_neighbours_A": "1 Rh at 2.53, 1 Rh at 2.66, 1 Rh at 2.70, 1 Rh at 2.83", "distance_beyond_the_edge's_row_A": 2.41, "height_over_the_edge's_row_A": 0.43, "most_displaced_atom_of_the_slab": "Rh, by 0.15 Å", "adatom's_Bader_charge_e": 0.42, "adatom's_Hirshfeld_moment_muB": 0.0, "change_in_the_work_function_eV": -0.08, "adatom's_rough_share_of_the_motion_along_the_path": 0.97, "atoms_around_the_adatom_A": "Sb 0.00 0.00 0.00; Rh -0.23 -0.70 -2.41; Rh 1.15 -2.28 -0.75; Rh -0.22 1.93 -1.87; Rh -1.56 -2.24 -0.75; Rh 2.49 -0.65 -2.27; Rh 2.46 1.95 -1.94; Rh -2.92 -0.65 -2.28; Rh -2.90 1.95 -1.95"}}, "clean_surface": {"work_function_eV": {"PBEsol": 5.1, "r²SCAN+rVV10": 5.05, "RPBE": 4.79}, "largest_Hirshfeld_moment_of_an_atom_muB": {"PBEsol": 0.0, "r²SCAN+rVV10": 0.63, "RPBE": 0.0}}, "free_atom": {"moment_muB": {"PBEsol": 3.0, "r²SCAN+rVV10": 3.0, "RPBE": 3.0}}, "notes_on_the_results": {"doubts": ["For the terrace site, saddle on the terrace, site at the brink, saddle of the descent by a hop, saddle of the descent by exchange, site at the step's foot, saddle along the step's foot and clean slab, the program warned in r²SCAN+rVV10 that it couldn't confirm the electronic state as the lowest.", "The clean slab is magnetic in r²SCAN+rVV10 (up to 0.63 μB on an atom), but not in PBEsol and RPBE. That magnetism may be an error of the functional, which its values then carry."]}, "run_times": ["r²SCAN+rVV10 relaxation of a bulk metal in the DFT code (1 atoms): 9 s on 8 vCPUs (AMD EPYC).", "r²SCAN+rVV10 relaxation of a clean slab (80 atoms): 2,379 s on 16 vCPUs (AMD EPYC).", "PBEsol relaxation of a bulk metal in the DFT code (1 atoms): 8 s on 8 vCPUs (AMD EPYC).", "PBEsol relaxation of a clean slab, 2 runs (80 atoms): 96 to 329 s each on 16 vCPUs (AMD EPYC).", "search for sites and paths on the learned potential PET-MAD-S v1.6.0 (81 atoms): 431 s on 8 vCPUs (AMD EPYC).", "PBEsol single points that steer the search in the DFT code, 5 runs (81 atoms): 10 to 20 s each on one H100.", "search for sites and paths on the learned potential PET-OMAD-S v1.0.0, corrected to the DFT points so far, 5 runs (81 atoms): 94 to 497 s each on 8 vCPUs (AMD EPYC, Intel Xeon).", "PBEsol points that settle a minimum, and its search for lower states, in the DFT code, 3 runs (81 atoms): 30 to 35 s each on one H100.", "PBEsol points that settle a saddle, and its search for lower states, in the DFT code, 6 runs (81 atoms): 30 to 43 s each on one H100.", "PBEsol single point of a clean slab, with the search for lower states, in the DFT code (80 atoms): 294 s on 16 vCPUs (AMD EPYC).", "PBEsol states of a free atom in the DFT code (1 atoms): 12 s on 8 vCPUs (AMD EPYC).", "PBEsol single points for the adatom's vibrations in the DFT code, 6 runs (81 atoms): 20 to 23 s each on one H100.", "r²SCAN+rVV10 single point of a clean slab, with the search for lower states, in the DFT code (80 atoms): 3,438 s on 16 vCPUs (AMD EPYC).", "r²SCAN+rVV10 states of a free atom in the DFT code (1 atoms): 40 s on 8 vCPUs (AMD EPYC).", "r²SCAN+rVV10 points that settle a minimum, and its search for lower states, in the DFT code, 3 runs (81 atoms): 75 to 171 s each on one H100.", "r²SCAN+rVV10 points that settle a saddle, and its search for lower states, in the DFT code, 4 runs (81 atoms): 137 to 192 s each on one H100.", "RPBE relaxation of a bulk metal in the DFT code (1 atoms): 8 s on 8 vCPUs (AMD EPYC).", "RPBE relaxation of a clean slab, 2 runs (80 atoms): 199 to 441 s each on 16 vCPUs (AMD EPYC).", "RPBE single point of a clean slab, with the search for lower states, in the DFT code (80 atoms): 369 s on 16 vCPUs (AMD EPYC).", "RPBE states of a free atom in the DFT code (1 atoms): 14 s on 8 vCPUs (AMD EPYC).", "RPBE points that settle a minimum, and its search for lower states, in the DFT code, 3 runs (81 atoms): 29 to 37 s each on one H100.", "RPBE points that settle a saddle, and its search for lower states, in the DFT code, 4 runs (81 atoms): 33 to 39 s each on one H100."]}